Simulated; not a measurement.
{"formula": "La2Rh3SnGe4", "space_group": "P-4m2", "property": "relaxed structure and formation energy", "method": {"name": "r²SCAN", "program": "dft", "known_error": "On alloys and other crystals with few anions or none in our tests, it missed measured formation enthalpies by 0.05 eV per atom and volumes by 1.5% on average. Its competing phases and elements may have used any of our builds. Put on one zero, their energies agreed within 0.13 meV per atom in nine of ten, but about one magnetic run in fifty ended in another state."}, "notes": ["A learned potential took the relaxation's first steps, and DFT finished it. No distortion of lower symmetry was looked for, except any that an order of spins or orbitals brings, so the crystal may be unstable against one.", "The values with spin–orbit coupling rest on a further run, with no atom moved. All the others leave it out.", "The hull is built from a list of measured and predicted phases of these elements, in the same method. Most of those were relaxed by a learned potential and then loosely by DFT, which in a few left the potential's cell as it was.", "In our tests the cohesive energies of 22 transition metals missed by 0.4 eV per atom on average, and a compound carries its elements' errors in proportion.", "The states at the Fermi level are averaged over about 0.1 eV.", "A label such as Rh1 counts that element's sites, in the structure's order.", "The formation energy is relative to double hcp La, fcc Rh, grey Sn and diamond Ge.", "Our list of phases has no other structure of this formula, so none was compared.", "r²SCAN puts grey tin, the reference for Sn, about 0.1 eV per atom too far below white tin, the metal (against the real difference in Mehl et al., arXiv:2010.07168). So a metal's formation energy can be about 0.1 eV too high for each Sn atom, as our fit to measured intermetallics also finds, with a wide scatter. That changes its energy above the hull only where elemental Sn is a competing phase."], "structure": {"cell": {"a": 4.338, "c": 10.489}, "sites": [["La", "2g", 0, 0.5, 0.2656], ["Rh", "1a", 0, 0, 0], ["Rh", "2g", 0, 0.5, 0.6151], ["Sn", "1b", 0.5, 0.5, 0], ["Ge", "1c", 0.5, 0.5, 0.5], ["Ge", "1d", 0, 0, 0.5], ["Ge", "2g", 0, 0.5, 0.8449]], "relaxed_in": "r²SCAN", "before_relaxation": {"source": "a calculated one from the Alexandria database", "space_group": "P-4m2", "cell": {"a": 4.357, "c": 10.571}, "sites": [["La", "2g", 0, 0.5, 0.2652], ["Rh", "1a", 0, 0, 0], ["Rh", "2g", 0, 0.5, 0.6154], ["Sn", "1b", 0.5, 0.5, 0], ["Ge", "1c", 0.5, 0.5, 0.5], ["Ge", "1d", 0, 0, 0.5], ["Ge", "2g", 0, 0.5, 0.8445]]}}, "values": {"formation_energy_eV_per_atom": -0.79, "energy_above_hull_meV_per_atom": 81, "cohesive_energy_eV_per_atom": 5.09, "band_gap_eV": 0.0, "states_at_fermi_level_per_eV_per_atom": 0.4, "unenhanced_sommerfeld_coefficient_mJ_per_K2_per_mol_of_atoms": 0.95, "density_g_per_cm3": 8.38, "volume_Å3_per_atom": 19.74, "magnetic_order": "none", "formation_energy_with_spin_orbit_eV_per_atom": -0.788, "band_gap_with_spin_orbit_eV": 0.0, "states_at_fermi_level_with_spin_orbit_per_eV_per_atom": 0.4, "dimensions_of_bonding": 3, "is_polar": false, "nearest_neighbours_Å": {"Rh–Ge": 2.41, "Sn–Ge": 2.71, "La–Ge": 3.28}, "neighbours": {"La": "8 Ge at 3.28 Å, 6 Rh (4 at 3.31 and 2 at 3.53 Å) and 2 Sn at 3.53 Å", "Rh1": "4 Ge at 2.71 Å, 4 Sn at 3.07 Å and 4 La at 3.53 Å", "Rh2": "5 Ge (1 at 2.41 and 4 at 2.48 Å) and 4 La at 3.31 Å", "Sn": "4 Ge at 2.71 Å, 4 Rh at 3.07 Å and 4 La at 3.53 Å", "Ge1 and Ge2": "4 Rh at 2.48 Å, 4 Ge at 3.07 Å and 4 La at 3.28 Å", "Ge3": "3 Rh (1 at 2.41 and 2 at 2.71 Å), 2 Sn at 2.71 Å and 4 La at 3.28 Å"}, "shortest_distances_of_other_pairs_Å": {"Rh–Rh": 3.9}, "lowest_mixture_of_other_formulas": [{"formula": "La2Rh3Ge5", "space_group": "Ibam", "share_of_atoms": 0.644, "formation_energy_eV_per_atom": -0.888, "structure_is_from": "the Materials Project"}, {"formula": "LaRh2Ge2", "space_group": "I4/mmm", "share_of_atoms": 0.195, "formation_energy_eV_per_atom": -0.967, "structure_is_from": "the Materials Project"}, {"formula": "La3Rh4Sn13", "space_group": "Pm-3n", "share_of_atoms": 0.102, "formation_energy_eV_per_atom": -0.616, "structure_is_from": "the Materials Project"}, {"formula": "La2RhSn4", "space_group": "Pnma", "share_of_atoms": 0.059, "formation_energy_eV_per_atom": -0.816, "structure_is_by_analogy": true}], "energy_above_that_mixture_meV_per_atom": 81}, "notes_on_the_results": {"notes": ["No lower state came from starting with parallel or opposed spins."]}, "run_times": {"relaxation_and_ground_state": ["The learned potential PET-MAD, first guess at the structure, which DFT may not use (10 atoms): 17 s on 4 vCPUs (AMD EPYC).", "r²SCAN single point, 9 runs (10 atoms): from 10 s (192 k-points, light settings) to 25 s (432 k-points) on 4 vCPUs (AMD EPYC), summing to 2.5 min.", "r²SCAN single point, 3 runs (20 atoms, spin-polarised, light settings): from 13 s (100 k-points) to 33 s (128 k-points) on 16 vCPUs (AMD EPYC), summing to 65 s.", "r²SCAN relaxation (10 atoms, 196 k-points, 5 steps): 28 s on 4 vCPUs (AMD EPYC).", "r²SCAN single point with band energies (10 atoms, 256 k-points, bands at 115 k-points): 15 s on 16 vCPUs (Intel Xeon).", "r²SCAN single point with density of states (10 atoms, 147 k-points, 1,176-point k-mesh for the density of states): 9 s on 16 vCPUs (Intel Xeon).", "r²SCAN+SOC single point with density of states (10 atoms, 147 k-points, 1,176-point k-mesh for the density of states): 38 s on 16 vCPUs (AMD EPYC).", "Together these used 47 vCPU-minutes."]}}